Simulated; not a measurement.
{"formula": "MgHgS2", "space_group": "P3m1", "property": "surface energy and band edges", "of": {"face": "(0 1 -1 1)", "terminations": ["half a plane of S, with Hg at 1.49 Å beneath it as cut", "half a plane of S, with S at 0.44 Å and Mg at 1.16 Å beneath it as cut"]}, "method": {"name": "r²SCAN on a slab", "program": "dft"}, "notes": ["The cut leaves half of one plane on each side, and a face that ends in a whole plane can have very different values.", "The slab's two sides differ, so its energy and stress are their means, and any pair of numbers is in the order of the terminations.", "The slab is bare and stoichiometric. A learned potential (PET-OMat) chose its cut.", "The values leave out spin–orbit coupling."], "caution": "Some of these results are doubtful; see the notes after them.", "values": {"mean_surface_energy_J_per_m2": null, "ionisation_energy_eV": null, "electron_affinity_eV": null}, "structure": {"cell": {"a": 4.108, "c": 6.66}, "sites": [["Mg", "1a", 0, 0, 0], ["Hg", "1b", "1/3", "2/3", 0.4892], ["S", "1a", 0, 0, 0.6309], ["S", "1b", "1/3", "2/3", 0.105]], "relaxed_in": "r²SCAN", "starting_structure": "a calculated one from the Open Quantum Materials Database", "slab": {"atoms": 56, "thickness_A": 22.0, "surface_cell": {"a": 7.83, "b": 8.22, "gamma": 74.8}}}, "ground_state": {"method": "r²SCAN", "program": "dft", "energy_above_hull_meV_per_atom": 40, "magnetic_order": "none"}, "notes_on_the_results": {"notes": ["As cut, the slab has an electric field inside, from a polar cut or from charge that passes between its sides, and it wasn't relaxed. Another termination of this face needn't have one. Such a field tilts a slab's levels, and makes its energy depend on its thickness. So its figures are unreliable, and none is given as a value.", "The cut breaks 4.8 Hg–S (2.55 Å) and 4.8 Mg–S (2.46 to 2.47 Å) bonds per nm², for the two new faces together.", "The remaining notes are on the crystal's structure and ground state.", "Another structure of this formula, one from Alexandria in space group Pna2_1, lies 5 meV per atom below the crystal.", "Without spin–orbit coupling, a narrow gap in r²SCAN of a compound of Sb, Te, Hg or Tl can be too wide as well as too narrow."], "on_the_method": {"known_error": "None applies, since it gives no value."}}, "run_times": {"this_property": ["The learned potential PET-OMat, first guess at the structure, which DFT may not use (4 atoms): 11 s on 4 vCPUs (AMD EPYC).", "The learned potential PET-OMat, screening and relaxations of candidate slabs, 4 runs (at most 128 atoms): from 42 s (1 face) to 2.1 min (12 faces) on 16 vCPUs, summing to 4.8 min.", "r²SCAN relaxation in a fixed cell, 6 runs (cell with vacuum): from 16 s (28 atoms, 9 k-points, 6 steps) to 84 s (40 atoms, 9 k-points, 8 steps) on 16 vCPUs, summing to 3.8 min.", "r²SCAN single point, 15 runs: from 11 s (4 atoms, 120 k-points) to 1.9 min (28 atoms, 15 k-points, cell with vacuum) on 4 vCPUs (Intel Xeon), summing to 10 min.", "r²SCAN single point, 15 runs: from 19 s (8 atoms, 1,029 k-points) to 4.2 min (56 atoms, 49 k-points, cell with vacuum) on 16 vCPUs, summing to 24 min.", "r²SCAN single point with band energies, 3 runs (cell with vacuum): from 13 s (24 atoms, 20 k-points, bands at 26 k-points) to 87 s (40 atoms, 12 k-points, bands at 20 k-points) on 16 vCPUs, summing to 2.3 min.", "r²SCAN single point with band energies, 2 runs (4 atoms, bands at 1 k-point): 6 s (100 k-points) and 9 s (196 k-points) on 4 vCPUs (Intel Xeon).", "HSE06 single point, 4 runs: from 14 s (16 atoms, 6 k-points, cell with vacuum) to 49 s (28 atoms, 4 k-points, cell with vacuum) on 16 vCPUs, summing to 1.8 min.", "Together these used 11 vCPU-hours.", "These runs were for 8 cuts of its faces together."]}}